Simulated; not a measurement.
{"formula": "BaZrBi2", "space_group": "R-3m", "property": "electric field gradients and quadrupole couplings", "method": {"name": "r²SCAN+rVV10", "program": "dft", "known_error": "In our tests on 74 crystals, 83 quadrupole couplings of various elements lay typically 10% from the measured ones, and within 25% four times in five, though small ones can be far off."}, "notes": ["The gradients are for atoms at rest. Vzz is the tensor's principal value of largest size. A coupling is the size of eQVzz/h, for the isotope's tabulated quadrupole moment Q (Stone, IAEA, INDC(NDS)-0833, 2021, and for Bi arXiv:2503.19488). The gradients are calculated with harder PAW data than usual, which can change the gradients at elements other than Bi by about a tenth.", "Spin–orbit coupling is left out, which can move the gradients at and beside Bi. In our tests it moved some heavy elements' by next to nothing, and Bi's in Bi₂Se₃ by over half."], "caution": "Some of these results are doubtful; see the notes after them.", "structure": {"cell": {"a": 4.436, "c": 23.899}, "sites": [["Ba", "3a", 0, 0, 0], ["Zr", "3b", 0, 0, 0.5], ["Bi", "6c", 0, 0, 0.235]], "relaxed_in": "r²SCAN+rVV10", "starting_structure": "a calculated one from the Alexandria database"}, "values": {"sites": {"Ba": {"Vzz_1e21_V_per_m2": -2.42, "asymmetry": 0.0, "isotope": "137Ba", "quadrupole_coupling_size_MHz": 13.8, "highest_NQR_line_MHz": 6.9}, "Zr": {"Vzz_1e21_V_per_m2": -2.29, "asymmetry": 0.0, "isotope": "91Zr", "quadrupole_coupling_size_MHz": 9.76, "highest_NQR_line_MHz": 2.93}, "Bi": {"Vzz_1e21_V_per_m2": -6.84, "asymmetry": 0.0, "Vzz_axis": "along c", "isotope": "209Bi", "quadrupole_coupling_size_MHz": 69.8, "highest_NQR_line_MHz": 11.6}}}, "ground_state": {"method": "r²SCAN+rVV10", "program": "dft", "energy_above_hull_meV_per_atom": 22, "magnetic_order": "none"}, "notes_on_the_results": {"notes": ["By Löwdin's projections, Bi's p orbital along the axis of Vzz holds 1.28 electrons, and the two across it 1.26 each on average. These counts move charge from anions to cations, so they compare only between sites with like neighbours, and to about 0.03 electron. In our tests an imbalance of under 0.2 electron followed the gradient poorly.", "At Ba and Zr, a coarser mesh of k-points may change the gradient by up to a quarter, or by 0.04 × 10²¹ V/m² where it is small.", "The remaining notes are on the crystal's structure and ground state.", "Spin–orbit coupling takes the ground state's density of states at the Fermi level from 0.20 to 0.26 per eV per atom."]}, "run_times": {"this_property": ["r²SCAN+rVV10 single point with electric field gradients, 2 runs (4 atoms, 800 eV cutoff): 21 s (3,200 k-points) and 51 s (8,788 k-points) on 16 vCPUs (AMD EPYC).", "r²SCAN+rVV10 single point (4 atoms, 1,728 k-points): 29 s on 4 vCPUs (AMD EPYC).", "Together these used 21 vCPU-minutes."]}}